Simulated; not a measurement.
{"formula": "MgCoSn2V3(PO4)6", "space_group": "P1", "property": "magnetic ground state among collinear orders", "method": {"name": "r²SCAN+U (U = 2.3 eV on Co and 1 eV on V)", "program": "dft", "known_error": "On oxides and halides with a U in our tests, it told rightly whether a magnet has a net moment or is an antiferromagnet in 158 of 184, missed measured ordered moments by 0.3 μB on average, and gave an order to 10 of 11 that really have none. Its competing phases and elements may have used any of our builds. Put on one zero, their energies agreed within 0.13 meV per atom in nine of ten, but about one magnetic run in fifty ended in another state."}, "notes": ["The moments are spins alone, and a site's is that within a sphere whose radius is about 0.4 of its atom's shortest bond.", "A label such as V1 counts that element's sites, in the structure's order.", "The values with spin–orbit coupling rest on a further run, with no atom moved and the spins started along c. All the others leave it out.", "In our tests on oxides, the gap in r²SCAN with a U missed measured ones by 0.5 eV on average, and was about as often too wide as too narrow."], "caution": "Some of these results are doubtful; see the notes after them.", "values": {"magnetic_order": "ferromagnetic", "kind_of_order_is_decided_in_this_method": false, "net_moment_μB_per_formula_unit": 8.0, "magnetisation_T": 0.2, "site_moments_μB": {"Co": 2.6, "V1": 1.51, "V2": 0.86, "V3": 1.49, "O2": -0.04, "O9": -0.03, "O13": 0.03}, "with_spin_orbit": {"sizes_of_spin_moments_μB": {"Co": 2.6, "V": {"from": 0.86, "to": 1.51}}, "net_spin_moment_μB_per_formula_unit": 8.0}, "without_it_on_the_same_k_points": {"sizes_of_spin_moments_μB": {"Co": 2.6, "V": {"from": 0.86, "to": 1.51}}, "net_spin_moment_μB_per_formula_unit": 8.0}, "list_of_orders": [{"order": "spins opposed in all of the Co–V3 pairs at 4.39 Å, none of the Co–V1 pairs at 4.81 Å, none of the V2–V3 pairs at 4.81 Å and all of the Co–V1 pairs at 4.83 Å", "energy_meV_per_magnetic_atom": -0.2}, {"order": "parallel spins", "energy_meV_per_magnetic_atom": 0}, {"order": "spins opposed in none of the Co–V3 pairs at 4.39 Å, none of the Co–V1 pairs at 4.81 Å, all of the V2–V3 pairs at 4.81 Å and none of the Co–V1 pairs at 4.83 Å", "energy_meV_per_magnetic_atom": 0.1}, {"order": "Co opposed to V (spins opposed in all of the Co–V3 pairs at 4.39 Å, all of the Co–V1 pairs at 4.81 Å, none of the V2–V3 pairs at 4.81 Å and all of the Co–V1 pairs at 4.83 Å)", "energy_meV_per_magnetic_atom": 1.1}]}, "structure": {"cell": {"a": 8.307, "b": 8.321, "c": 9.072, "alpha": 63.18, "beta": 64.81, "gamma": 60.46}, "sites": [["Mg", "1a", 0.0073, 0.0119, -0.0039], ["Co", "1a", 0.7571, 0.097, 0.6848], ["Sn", "1a", 0.4598, 0.7652, 0.6461], ["Sn", "1a", 0.8967, 0.2412, 0.2878], ["V", "1a", 0.0771, 0.4126, 0.7454], ["V", "1a", 0.2807, 0.5939, 0.1485], ["V", "1a", 0.5779, 0.8954, 0.2462], ["P", "1a", 0.1819, 0.2082, 0.4639], ["P", "1a", 0.3805, 0.0019, 0.9481], ["P", "1a", 0.4531, 0.5075, 0.4597], ["P", "1a", 0.6631, 0.2954, 0.9513], ["P", "1a", 0.8958, 0.7995, 0.4317], ["P", "1a", 0.9578, 0.7102, 0.9634], ["O", "1a", 0.0219, 0.8003, 0.2474], ["O", "1a", 0.1506, 0.616, 0.0142], ["O", "1a", 0.1938, 0.2154, 0.6226], ["O", "1a", 0.2057, 0.1923, 0.9183], ["O", "1a", 0.2313, 0.3622, 0.3002], ["O", "1a", 0.295, 0.5039, 0.6214], ["O", "1a", 0.2958, 0.8509, 0.9845], ["O", "1a", 0.3278, 0.0072, 0.4391], ["O", "1a", 0.3847, 0.5804, 0.2986], ["O", "1a", 0.4127, 0.9713, 0.1144], ["O", "1a", 0.5205, 0.4712, 0.0157], ["O", "1a", 0.5333, 0.6541, 0.4344], ["O", "1a", 0.5566, 0.9811, 0.7988], ["O", "1a", 0.6086, 0.2991, 0.8104], ["O", "1a", 0.6204, 0.3082, 0.4665], ["O", "1a", 0.6876, 0.1032, 0.1026], ["O", "1a", 0.6867, 0.861, 0.4284], ["O", "1a", 0.7963, 0.7109, 0.1293], ["O", "1a", 0.8669, 0.2966, 0.8901], ["O", "1a", 0.9018, 0.9557, 0.4753], ["O", "1a", 0.9456, 0.603, 0.5641], ["O", "1a", 0.9481, 0.9184, 0.8499], ["O", "1a", 0.9594, 0.5948, 0.874], ["O", "1a", 0.9765, 0.2248, 0.4896]], "relaxed_in": "r²SCAN+U (U = 2.3 eV on Co and 1 eV on V)", "starting_structure": "a calculated one from the Materials Project"}, "ground_state": {"method": "r²SCAN+U", "program": "dft", "energy_above_hull_meV_per_atom": 55}, "notes_on_the_results": {"notes": ["By their coarse meshes of k-points, the list's energies can be several meV off.", "Started from a learned potential's guess instead, DFT relaxes the crystal into another form, with space group P1 and 12.85 Å³ per atom, which is 4 meV per atom lower. That form is ferromagnetic, with moments of up to 2.60 μB within atomic spheres.", "The magnetic order is undecided, since the lowest states are too close to rank with confidence. One of them has opposed spins and no net moment, and the values are for another.", "No state is clearly lower than this one, of those found from 65 collinear starts. The list's distances and energies, per Co or V atom, are from rougher runs with fewer k-points, on the structure relaxed from parallel spins. With the full k-points, and relaxed only where that promised a gain, the best other state lies 0.2 meV per Co or V atom lower. That is so slight that parallel spins are shown by convention. The list leaves out further states, from +0.4 up.", "The electrons with a U may settle in several states, and this is the lowest that a search found in this cell."]}}